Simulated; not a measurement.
{"formula": "Gd2Ti2O7", "space_group": "Cmc2_1", "property": "infrared spectrum", "method": {"name": "r²SCAN, from the harmonic vibrations at Γ and the Born charges, with those charges from Berry phases, and with the electronic permittivity in HSE06", "program": "dft", "known_error": "In our tests of r²SCAN on 200 measured infrared and Raman lines of 41 crystals, half of the frequencies were within 1.6% and nine in ten within 7%, soft ones worst, but no intensity was compared with a measurement; none of those tests was on a magnet."}, "notes": ["In our tests HSE06's electronic permittivity was 5% below the measured one in MnO, and 7 to 25% below PBEsol+U's in four oxides.", "By symmetry, the optical modes are 11A2, seen in Raman spectra alone; and 21A1 + 10B1 + 21B2, seen in both Raman and infrared spectra.", "Only a few kinds of bond are examined in naming a mode's motion, so it may also stretch others.", "The magnetic order has less symmetry than the atoms, and the modes are averaged over its domains, so any splitting that it causes is left out.", "The lines are at their harmonic, transverse frequencies. Stability away from Γ wasn't calculated. Intensities are areas, averaged over directions and for a mole of the formula as it's written. A relative one has the largest as 100, and is null where symmetry forbids the line. Brackets give the direction of the field that is absorbed. Only the main shares of the kinetic energy are given.", "The remaining notes are on the crystal's structure and ground state.", "In a wide-gap oxide of Ti, V, Nb, Ta, Mo or W, the gap in r²SCAN is typically 0 to 15% below the measured edge of absorption, by our tests.", "r²SCAN can choose the wrong magnetic order, or give one to a crystal that really has none."], "caution": "Some of these results are doubtful; see the notes after them.", "values": {"infrared_active_lines": 52, "strongest_line_cm-1": 293, "its_intensity_km_per_mol": 1656, "total_intensity_km_per_mol": 14117, "highest_polar_longitudinal_frequency_cm-1": 889, "lines": [{"frequency_cm-1": 46, "symmetry": "B2 (∥ b)", "relative_intensity": 8, "raman_active": true, "kinetic_energy": "Gd 48%, O 31%, Ti 21%"}, {"frequency_cm-1": 62, "symmetry": "A1 (∥ c)", "relative_intensity": 0, "raman_active": true, "kinetic_energy": "Gd 82%"}, {"frequency_cm-1": 65, "symmetry": "B1 (∥ a)", "relative_intensity": 3, "raman_active": true, "kinetic_energy": "Gd 79%"}, {"frequency_cm-1": 74, "symmetry": "A2", "relative_intensity": null, "raman_active": true, "kinetic_energy": "Gd 85%"}, {"frequency_cm-1": 80, "symmetry": "B2 (∥ b)", "relative_intensity": 10, "raman_active": true, "kinetic_energy": "Gd 70%, O 18%"}, {"frequency_cm-1": 84, "symmetry": "A1 (∥ c)", "relative_intensity": 1, "raman_active": true, "kinetic_energy": "Gd 92%"}, {"frequency_cm-1": 89, "symmetry": "A2", "relative_intensity": null, "raman_active": true, "kinetic_energy": "Gd 95%"}, {"frequency_cm-1": 100, "symmetry": "A1 (∥ c)", "relative_intensity": 0, "raman_active": true, "kinetic_energy": "Gd 84%"}, {"frequency_cm-1": 116, "symmetry": "B2 (∥ b)", "relative_intensity": 4, "raman_active": true, "kinetic_energy": "Gd 87%"}, {"frequency_cm-1": 129, "symmetry": "B2 (∥ b)", "relative_intensity": 21, "raman_active": true, "kinetic_energy": "Gd 61%, O 31%"}, {"frequency_cm-1": 139, "symmetry": "B1 (∥ a)", "relative_intensity": 11, "raman_active": true, "kinetic_energy": "Gd 40%, O 33%, Ti 27%"}, {"frequency_cm-1": 139, "symmetry": "A2", "relative_intensity": null, "raman_active": true, "kinetic_energy": "O 49%, Ti 41%"}, {"frequency_cm-1": 162, "symmetry": "A1 (∥ c)", "relative_intensity": 14, "raman_active": true, "kinetic_energy": "O 55%, Ti 26%, Gd 19%"}, {"frequency_cm-1": 165, "symmetry": "B1 (∥ a)", "relative_intensity": 8, "raman_active": true, "kinetic_energy": "Ti 64%, O 23%"}, {"frequency_cm-1": 177, "symmetry": "A1 (∥ c)", "relative_intensity": 24, "raman_active": true, "kinetic_energy": "O 40%, Ti 38%, Gd 21%"}, {"frequency_cm-1": 179, "symmetry": "B2 (∥ b)", "relative_intensity": 4, "raman_active": true, "kinetic_energy": "O 39%, Gd 34%, Ti 27%"}, {"frequency_cm-1": 180, "symmetry": "A2", "relative_intensity": null, "raman_active": true, "kinetic_energy": "Ti 78%, O 19%"}, {"frequency_cm-1": 191, "symmetry": "A1 (∥ c)", "relative_intensity": 6, "raman_active": true, "kinetic_energy": "O 56%, Ti 30%"}, {"frequency_cm-1": 212, "symmetry": "B2 (∥ b)", "relative_intensity": 1, "raman_active": true, "kinetic_energy": "O 49%, Ti 37%"}, {"frequency_cm-1": 221, "symmetry": "B1 (∥ a)", "relative_intensity": 2, "raman_active": true, "kinetic_energy": "O 91%"}, {"frequency_cm-1": 226, "symmetry": "A1 (∥ c)", "relative_intensity": 0, "raman_active": true, "kinetic_energy": "O 71%, Ti 23%"}, {"frequency_cm-1": 236, "symmetry": "A1 (∥ c)", "relative_intensity": 8, "raman_active": true, "kinetic_energy": "O 61%, Ti 29%"}, {"frequency_cm-1": 239, "symmetry": "B2 (∥ b)", "relative_intensity": 4, "raman_active": true, "kinetic_energy": "O 69%, Ti 24%"}, {"frequency_cm-1": 254, "symmetry": "B2 (∥ b)", "relative_intensity": 0, "raman_active": true, "kinetic_energy": "O 72%, Ti 21%"}, {"frequency_cm-1": 259, "symmetry": "A2", "relative_intensity": null, "raman_active": true, "kinetic_energy": "O 51%, Ti 48%"}, {"frequency_cm-1": 281, "symmetry": "A1 (∥ c)", "relative_intensity": 0, "raman_active": true, "kinetic_energy": "O 93%"}, {"frequency_cm-1": 292, "symmetry": "A2", "relative_intensity": null, "raman_active": true, "kinetic_energy": "O 94%"}, {"frequency_cm-1": 293, "symmetry": "B2 (∥ b)", "relative_intensity": 0, "raman_active": true, "kinetic_energy": "O 97%"}, {"frequency_cm-1": 293, "symmetry": "B1 (∥ a)", "relative_intensity": 100, "raman_active": true, "kinetic_energy": "O 76%, Ti 22%"}, {"frequency_cm-1": 302, "symmetry": "B1 (∥ a)", "relative_intensity": 87, "raman_active": true, "kinetic_energy": "O 53%, Ti 47%"}, {"frequency_cm-1": 312, "symmetry": "A2", "relative_intensity": null, "raman_active": true, "kinetic_energy": "O 93%"}, {"frequency_cm-1": 316, "symmetry": "A1 (∥ c)", "relative_intensity": 0, "raman_active": true, "kinetic_energy": "O 90%"}, {"frequency_cm-1": 332, "symmetry": "B2 (∥ b)", "relative_intensity": 3, "raman_active": true, "kinetic_energy": "O 71%, Ti 28%"}, {"frequency_cm-1": 354, "symmetry": "A1 (∥ c)", "relative_intensity": 7, "raman_active": true, "kinetic_energy": "O 87%"}, {"frequency_cm-1": 365, "symmetry": "B2 (∥ b)", "relative_intensity": 19, "raman_active": true, "kinetic_energy": "O 77%, Ti 22%"}, {"frequency_cm-1": 376, "symmetry": "A1 (∥ c)", "relative_intensity": 33, "raman_active": true, "kinetic_energy": "O 88%"}, {"frequency_cm-1": 377, "symmetry": "B2 (∥ b)", "relative_intensity": 45, "raman_active": true, "kinetic_energy": "O 61%, Ti 37%"}, {"frequency_cm-1": 385, "symmetry": "A2", "relative_intensity": null, "raman_active": true, "kinetic_energy": "O 93%"}, {"frequency_cm-1": 386, "symmetry": "A1 (∥ c)", "relative_intensity": 60, "raman_active": true, "kinetic_energy": "O 59%, Ti 40%"}, {"frequency_cm-1": 392, "symmetry": "B1 (∥ a)", "relative_intensity": 33, "raman_active": true, "kinetic_energy": "O 98%"}, {"frequency_cm-1": 431, "symmetry": "A1 (∥ c)", "relative_intensity": 0, "raman_active": true, "kinetic_energy": "O 68%, Ti 31%"}, {"frequency_cm-1": 432, "symmetry": "A2", "relative_intensity": null, "raman_active": true, "kinetic_energy": "O 97%"}, {"frequency_cm-1": 438, "symmetry": "B1 (∥ a)", "relative_intensity": 17, "raman_active": true, "kinetic_energy": "O 98%"}, {"frequency_cm-1": 444, "symmetry": "B2 (∥ b)", "relative_intensity": 0, "raman_active": true, "kinetic_energy": "O 77%, Ti 21%"}, {"frequency_cm-1": 447, "symmetry": "A1 (∥ c)", "relative_intensity": 17, "raman_active": true, "kinetic_energy": "O 94%"}, {"frequency_cm-1": 455, "symmetry": "B2 (∥ b)", "relative_intensity": 57, "raman_active": true, "kinetic_energy": "O 76%, Ti 23%"}, {"frequency_cm-1": 478, "symmetry": "B2 (∥ b)", "relative_intensity": 1, "raman_active": true, "kinetic_energy": "O 94%"}, {"frequency_cm-1": 486, "symmetry": "A1 (∥ c)", "relative_intensity": 12, "raman_active": true, "kinetic_energy": "O 83%, Ti 16%"}, {"frequency_cm-1": 506, "symmetry": "B2 (∥ b)", "relative_intensity": 0, "raman_active": true, "kinetic_energy": "O 80%, Ti 19%"}, {"frequency_cm-1": 542, "symmetry": "A1 (∥ c)", "relative_intensity": 49, "raman_active": true, "kinetic_energy": "O 76%, Ti 24%", "motion": "stretches Ti–O"}, {"frequency_cm-1": 554, "symmetry": "A2", "relative_intensity": null, "raman_active": true, "kinetic_energy": "O 97%", "motion": "stretches Ti–O"}, {"frequency_cm-1": 558, "symmetry": "B1 (∥ a)", "relative_intensity": 15, "raman_active": true, "kinetic_energy": "O 98%", "motion": "stretches Ti–O"}, {"frequency_cm-1": 558, "symmetry": "B2 (∥ b)", "relative_intensity": 32, "raman_active": true, "kinetic_energy": "O 91%", "motion": "stretches Ti–O"}, {"frequency_cm-1": 594, "symmetry": "A2", "relative_intensity": null, "raman_active": true, "kinetic_energy": "O 95%", "motion": "stretches Ti–O"}, {"frequency_cm-1": 604, "symmetry": "A1 (∥ c)", "relative_intensity": 2, "raman_active": true, "kinetic_energy": "O 89%", "motion": "stretches Ti–O"}, {"frequency_cm-1": 610, "symmetry": "B1 (∥ a)", "relative_intensity": 47, "raman_active": true, "kinetic_energy": "O 96%", "motion": "stretches Ti–O"}, {"frequency_cm-1": 624, "symmetry": "B2 (∥ b)", "relative_intensity": 0, "raman_active": true, "kinetic_energy": "O 85%", "motion": "stretches Ti–O"}, {"frequency_cm-1": 625, "symmetry": "A1 (∥ c)", "relative_intensity": 16, "raman_active": true, "kinetic_energy": "O 89%", "motion": "stretches Ti–O"}, {"frequency_cm-1": 658, "symmetry": "B2 (∥ b)", "relative_intensity": 6, "raman_active": true, "kinetic_energy": "O 88%", "motion": "stretches Ti–O"}, {"frequency_cm-1": 746, "symmetry": "B2 (∥ b)", "relative_intensity": 19, "raman_active": true, "kinetic_energy": "O 85%", "motion": "stretches Ti–O"}, {"frequency_cm-1": 773, "symmetry": "A1 (∥ c)", "relative_intensity": 14, "raman_active": true, "kinetic_energy": "O 81%, Ti 18%", "motion": "stretches Ti–O"}, {"frequency_cm-1": 835, "symmetry": "B2 (∥ b)", "relative_intensity": 24, "raman_active": true, "kinetic_energy": "O 81%, Ti 19%", "motion": "stretches Ti–O"}, {"frequency_cm-1": 877, "symmetry": "A1 (∥ c)", "relative_intensity": 5, "raman_active": true, "kinetic_energy": "O 77%, Ti 23%", "motion": "stretches Ti–O"}]}, "structure": {"cell": {"a": 3.755, "b": 25.129, "c": 5.617}, "sites": [["Gd", "4a", 0, 0.0476, 0], ["Gd", "4a", 0, 0.2049, 0.4392], ["Ti", "4a", 0, 0.3374, 0.495], ["Ti", "4a", 0, 0.4346, 0.0245], ["O", "4a", 0, 0.0474, 0.5781], ["O", "4a", 0, 0.149, 0.0568], ["O", "4a", 0, 0.2776, 0.7018], ["O", "4a", 0, 0.2983, 0.2292], ["O", "4a", 0, 0.3731, 0.8814], ["O", "4a", 0, 0.4107, 0.3606], ["O", "4a", 0, 0.4814, 0.7585]], "relaxed_in": "r²SCAN", "starting_structure": "a guess, made by putting other elements into another crystal's structure, and relaxing or resizing it with learned potentials"}, "ground_state": {"method": "r²SCAN", "program": "dft", "energy_above_hull_meV_per_atom": 30, "magnetic_order": "ferrimagnetic", "kind_of_order_is_decided_in_this_method": false}, "notes_on_the_results": {"notes": ["The second strongest line, at 302 cm⁻¹, is 87% as strong as the strongest, so a small error could make them change places.", "The Born charges, as means over directions and each element's atoms, are 4.20 for Gd, 5.08 for Ti and −2.65 for O. A line's dipole needn't follow from the mean Born charges, since their principal values run from −4.86 to −1.40 for O.", "The remaining notes are on the crystal's structure and ground state.", "The crystal lies 30 meV per atom above another structure of this formula, one from the Materials Project in space group Fd-3m.", "The magnetic order is undecided, since the lowest states are too close to rank with confidence.", "The gap depends on the order: in r²SCAN and on the same k-points, another state, with opposed spins and no net moment, has a gap that is 0.11 eV wider."]}, "run_times": {"this_property": ["r²SCAN finite-difference Γ-point phonons with their ground state (22 atoms, 48 k-points, spin-polarised): 18 min on 16 vCPUs (AMD EPYC).", "r²SCAN single point with Berry-phase polarisation, 89 runs (22 atoms, 144 k-points, spin-polarised): 35 to 95 s each on 16 vCPUs (AMD EPYC), summing to 76 min.", "HSE06 single point (22 atoms, 15 k-points, spin-polarised): 48 s on 16 vCPUs (AMD EPYC).", "HSE06 DFPT permittivity and Born charges with their ground state (22 atoms, 15 k-points, further k-points of its own for the field's response, spin-polarised): 4.8 min on 32 vCPUs (AMD EPYC).", "Together these used 28 vCPU-hours."]}}